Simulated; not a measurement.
{"formula": "LiRaP", "space_group": "Pnma", "property": "refractive index and optical absorption", "method": {"name": "r²SCAN+rVV10 by independent particles, moved to HSE06's gap, without excitons, local fields, phonons or spin–orbit coupling", "program": "dft", "known_error": "In our tests on 54 crystals with direct gaps over 1.2 eV, it missed the refractive index measured below the gap by 3% on average, while Abbe numbers were about a quarter too high, and absorption near the edge was often only half the measured."}, "notes": ["The onsets share the error of HSE06's gap. In our tests on 150 semiconductors to which it gave 1 to 4 eV, HSE06 missed the measured gap by 0.3 eV on average, and was up to about 1 eV too narrow in ionic ones.", "Coordinates of k are in the reciprocal axes of the conventional cell.", "The remaining notes are on the crystal's structure and ground state.", "Nearly all the compounds of Ra from which the hull is built are copies of like elements' compounds, so a missing competing phase is likelier than usual.", "The gap in r²SCAN+rVV10 is typically 20 to 30% too narrow, by our tests."], "structure": {"cell": {"a": 7.799, "b": 4.455, "c": 9.464}, "sites": [["Li", "4c", 0.1099, 0.25, 0.0249], ["Ra", "4c", 0.01, 0.25, 0.6903], ["P", "4c", 0.2887, 0.25, 0.4213]], "relaxed_in": "r²SCAN+rVV10", "starting_structure": "a guess, made by putting other elements into another crystal's structure, with its cell estimated from like compounds, by learned potentials and a fit to DFT's volumes"}, "values": {"refractive_index_at_long_wavelengths": 2.77, "electronic_permittivity": 7.68, "refractive_index_at_589_nm": 3.65, "refractive_index_at_589_nm_by_polarisation": {"along a": 3.62, "along b": 3.4, "along c": 3.92}, "birefringence_at_long_wavelengths": 0.165, "birefringence_at_589_nm": 0.527, "abbe_number": null, "onset_of_direct_absorption_at_1_per_μm_eV": 1.79, "onset_above_band_gap_eV": 0.28, "onset_of_direct_absorption_at_10_per_μm_eV": 2.09, "direct_absorption_at_589_nm_per_μm": 11, "efficiency_of_an_ideal_solar_cell_0.5_μm_thick_by_direct_absorption_percent": 22.0}, "ground_state": {"method": "r²SCAN+rVV10", "program": "dft", "energy_above_hull_meV_per_atom": 0, "magnetic_order": "none"}, "notes_on_the_results": {"notes": ["Every transition is moved up by 0.28 eV, which makes the least direct gap 1.77 eV, as in HSE06. The band gap in HSE06 is 1.52 eV, and without phonons nothing is absorbed between the two.", "The transition across r²SCAN+rVV10's least direct gap, at a point near k = (0, 0.45, 0), is weak: its Kane energy 2|p|²/m is 0.38 eV, as a mean over polarisations (0.00 along a, 1.1 along b and 0.00 along c). The first transition at that point whose mean Kane energy is 1 eV or more lies 2.02 eV higher.", "Some polarisation reaches 1 per μm at 1.78 eV, and at 1.94 eV all of them do, a spread of 0.17 eV. By axis, it is first reached at 1.78 eV along a, 1.79 eV along b and 1.94 eV along c.", "Up to 9 eV, the mean ε₂, smoothed by 0.1 eV, has peaks of 8.6 at 4.1 eV and 9.4 at 5.1 eV.", "Light of 589 nm lies above the direct gap, so the index there is the real part of a complex one, which we haven't tested and which can change fast with the wavelength. The mean index doesn't rise from 656 nm to 486, where it is 3.39 and 3.18, so it has no Abbe number.", "Sunlight (AM1.5G) offers 28.5 mA/cm² above the band gap of 1.52 eV, of which a film 500 nm thick on a mirror, with no reflection at its front, absorbs 19.8 by direct transitions. With only the radiative loss of a perfect absorber with that gap, a film's efficiency would be 22.0%."]}, "run_times": {"this_property": ["HSE06 single point with band energies (12 atoms, 54 k-points, bands at 10 k-points): 44 s on 32 vCPUs (Intel Xeon).", "r²SCAN+rVV10 single point with independent-particle optics, 2 runs (12 atoms, 60 k-points): 37 s (1 k-point for the optics, 39 empty bands) and 7.1 min (79 empty bands, k·p interpolation between the k-points) on 4 vCPUs (Intel Xeon).", "Together these used 54 vCPU-minutes."]}}